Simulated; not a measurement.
{"formula": "CsKHfSe3", "space_group": "C2/c", "property": "Bader charges", "method": {"name": "r²SCAN+rVV10, with Bader's analysis of the density", "program": "our DFT code", "known_error": "In our tests on over 100 crystals, our DFT code's and VASP's mean charges of an element differed by 0.01 e in the median, and by about 0.3 e at most, in perchlorates, where our DFT code's match a calculation with all the electrons."}, "notes": ["A Bader charge is not an oxidation state: in a salt it's usually smaller, and in an alloy it also counts how the atoms share the space.", "Our own script averages the atoms' charges, and gives any maximum of the density on a bond between two like atoms of a non-metal or metalloid to those atoms.", "The values leave out spin–orbit coupling.", "The remaining notes are on the crystal's structure and ground state.", "The gap in r²SCAN+rVV10 is typically 20 to 30% too narrow, by our tests."], "values": {"mean_charges_e": {"Cs": 0.8, "K": 0.81, "Hf": 2.05, "Se": -1.22}, "mean_basin_volumes_Å3": {"Cs": 40.9, "K": 22.2, "Hf": 14.9, "Se": 42.1}}, "structure": {"cell": {"a": 7.632, "b": 15.467, "c": 7.136, "beta": 104.04}, "sites": [["Cs", "4e", 0, 0.2541, 0.25], ["K", "4e", 0, 0.5911, 0.25], ["Hf", "4e", 0, 0.9532, 0.25], ["Se", "4e", 0, 0.7927, 0.25], ["Se", "8f", 0.2215, 0.0435, 0.5063]], "relaxed_in": "r²SCAN+rVV10", "starting_structure": "a calculated one from the Alexandria database"}, "ground_state": {"method": "r²SCAN+rVV10", "program": "our DFT code", "energy_above_hull_meV_per_atom": 24, "magnetic_order": "none"}, "run_times": {"this_property": ["Our DFT code, r²SCAN+rVV10 single point with Bader charges (12 atoms, 96 k-points): 27 s on 16 vCPUs (Intel Xeon)."]}}